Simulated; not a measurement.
{"material": "amorphous SiO₂/largely crystalline HfO₂ with an oxide layer of 75% Sc and 25% P", "family": "dipole layers between amorphous silica and largely crystalline hafnia", "design": {"dopant": "P", "codopant": "Sc", "share": 75}, "added_cations_1e14_per_cm2": {"P": 1.81, "Sc": 5.44}, "method": "Learned potentials made this structure. NEP89 quenched the two films, and PET-MAD relaxed them, and then, with every mass set to 25 u, melted the middle of the stack at 5000 K, held it at 3200 K for 4.5 ps, cooled it to 1400 K in 9 ps and then to 100 K, and relaxed it. r²SCAN at 500 eV (PAW, Γ point, dipole correction) then relaxed it for up to 12 steps, towards 0.12 eV/Å. Atoms tagged 0 stayed where the potentials put them, and those tagged 2 moved as one body. The undoped stacks' and crystalline oxides' values were calculated beforehand in the DFT code, with the same PAW files. A threshold shift is the vacuum step of a blank, which is the same stack with a layer of HfO₂, less this stack's. In trials with P alone, no chain of bonds joined the silica to the hafnia in 3 of 16 cells. The shift of such a cell is that of two separate faces with the oxide between them, and not of a bonded gate stack.", "check_against_measurements": "This method missed its check: for six elements, differences between mean shifts were 0.32 V off, where 0.25 was allowed and predicting no change gives 0.44. That supports a large change's direction, and not its size. The other quantities are unchecked. No measured shift was compared for P. Measured with Sc alone, in other stacks: −0.05 V for a whole film of its oxide, with fixed charge taken out (Adachi et al., ECS Transactions 11(4), 157, 2007).", "limits": "There is no silicon channel, gate metal or fixed charge, and the layer was put at the interface by hand. The potentials have no explicit long-range electrostatics. PET-MAD's energies favour large dipoles more than r²SCAN's do, so it probably exaggerates differences between layers. The slab's free faces can set its gap. The melt's height is fixed by an assumed volume for each oxide, which the added thickness mostly repeats.", "note": "This is one small glass. Its step scatters from glass to glass by 0.6 to 1.2 V, depending on the layer, so only the mean of many is a prediction. A state's shares are as the DFT code divides it among the atoms, and another division would give other shares.", "zero_of_the_shifts": "The blank only adds HfO₂ to HfO₂, which should shift nothing, yet its vacuum step lies 0.26 ± 0.05 V from that of the stack with no layer, for an unknown cause. So the zero of these shifts is unsure by about that much, and those from the blank were mostly more negative than the measured ones. This layer's mean shift is negative from the blank and positive from the stack with no layer, so the calculation doesn't show which way it moves a threshold.", "threshold_shift_of_all_cells_V": {"mean": -0.219, "standard_error": 0.077, "cells": 128, "mean_from_the_stack_with_no_layer": 0.046}, "r2SCAN": {"vacuum_step_hafnia_less_silica_eV": -2.256, "slab_gap_eV": 3.755, "highest_filled_state_shares": {"O": 0.94, "Si": 0.03, "Hf": 0.0, "P": 0.01, "Sc": 0.02}, "lowest_empty_state_shares": {"O": 0.4, "Si": 0.0, "Hf": 0.6, "P": 0.0, "Sc": 0.0}, "threshold_shift_V": 0.638, "largest_force_left_eV_per_angstrom": 0.032, "dopants": {"P": {"effective_coordination_number": 3.94, "oxygen_bond_angstrom": 1.537, "share_of_its_oxygens_on_Si": 0.25, "share_of_its_oxygens_on_Hf": 0.38}, "Sc": {"effective_coordination_number": 4.62, "oxygen_bond_angstrom": 2.065, "share_of_its_oxygens_on_Si": 0.43, "share_of_its_oxygens_on_Hf": 0.43}}, "Si_O_Si_bridges": 42, "oxygens_on_one_Si": 12, "O_O_bonds": 0}, "structure_from_the_learned_potentials": {"cell_angstrom": [10.5, 10.5, 29.0], "elements": "O O O O O O Si Si O Si Si O Si Si O O O Si O O O O O Si O Si O O O O O O Si O O Si Si Si O Si O O O O Si O O O Si O O Si Si Si O Si O O O Si O Si O O O Si O O O Si O O O Hf O Hf O O Hf O O O O O Hf Hf O O O O O O Hf O Hf O O O O Hf O O O O O O Hf Hf Hf Hf O O Hf O O O Hf Hf O O O Hf O O O Hf Hf Hf O Hf O O O Hf Hf O O Hf O O O O O Hf O O O P Sc O P O O Sc O Sc O Sc O O Sc O O O O Sc", "tags": "0100101101011100000011111000011001011101100101010000111000100011111111112112211222121222121121121111222111121211222221222121222221211211121121111111111111111111111111", "positions_angstrom": [[6.141, 8.973, 7.319], [0.266, 3.16, 12.363], [9.391, 1.949, 9.079], [10.166, 5.298, 6.273], [0.927, 7.779, 9.938], [6.963, 2.756, 8.431], [8.284, 3.2, 9.251], [10.117, 6.902, 13.988], [1.742, 6.793, 5.501], [5.202, 8.653, 10.124], [8.683, 5.002, 6.879], [8.988, 0.387, 11.187], [6.217, 2.682, 11.502], [2.085, 8.158, 15.645], [5.403, 3.307, 6.474], [3.148, 7.397, 7.678], [1.824, 9.548, 8.002], [3.17, 6.574, 6.273], [3.683, 3.306, 8.451], [4.172, 9.455, 9.068], [6.801, 8.241, 9.828], [6.751, 1.312, 12.155], [9.107, 6.782, 10.43], [3.775, 3.289, 10.087], [4.492, 7.204, 10.194], [0.199, 6.823, 6.023], [8.494, 9.266, 6.595], [4.538, 7.1, 5.544], [6.724, 8.22, 5.024], [2.518, 9.466, 14.736], [2.449, 4.398, 13.328], [7.877, 6.436, 6.658], [0.592, 8.653, 8.589], [2.395, 3.12, 10.912], [10.077, 9.801, 9.072], [9.045, 0.42, 9.569], [0.149, 6.839, 11.022], [6.474, 8.676, 12.779], [7.638, 0.006, 8.833], [7.545, 7.041, 10.693], [5.831, 8.342, 14.265], [3.407, 5.007, 6.524], [8.854, 4.558, 8.452], [0.974, 5.447, 11.197], [5.357, 8.448, 5.962], [4.203, 4.764, 10.606], [4.016, 9.436, 6.304], [2.932, 1.651, 14.492], [8.147, 7.855, 5.813], [7.968, 3.675, 6.193], [6.979, 1.038, 6.486], [7.304, 10.127, 7.306], [3.43, 0.257, 15.136], [5.181, 5.785, 9.895], [7.66, 9.691, 13.135], [4.506, 4.257, 7.44], [0.11, 7.644, 7.425], [5.345, 5.358, 8.354], [7.196, 7.348, 12.247], [3.329, 9.028, 7.752], [9.567, 7.525, 5.045], [6.842, 2.643, 6.821], [7.625, 3.256, 10.761], [8.877, 1.322, 13.813], [5.353, 9.206, 11.681], [8.138, 0.616, 12.554], [5.009, 2.29, 10.448], [2.938, 6.797, 15.555], [6.713, 5.703, 10.386], [1.521, 4.072, 11.961], [10.433, 7.499, 12.506], [1.772, 5.592, 18.384], [10.372, 3.657, 23.975], [3.648, 9.502, 18.225], [3.326, 2.72, 20.042], [10.37, 10.347, 22.449], [5.121, 9.229, 22.162], [6.778, 5.384, 20.273], [5.128, 6.826, 19.868], [5.12, 6.507, 21.963], [5.121, 3.977, 22.153], [6.869, 3.658, 23.972], [10.449, 2.304, 15.735], [8.62, 9.232, 22.156], [5.099, 1.579, 19.782], [6.871, 5.096, 22.443], [10.373, 6.463, 23.914], [10.368, 1.214, 23.926], [5.342, 0.225, 18.341], [1.62, 9.227, 22.158], [10.434, 5.448, 20.302], [3.41, 5.434, 20.329], [1.62, 7.755, 23.546], [5.05, 5.5, 18.36], [3.397, 4.185, 18.542], [8.622, 3.982, 22.16], [1.226, 0.521, 18.189], [0.008, 7.923, 19.521], [8.485, 7.915, 17.962], [6.948, 9.365, 18.586], [5.128, 1.256, 21.965], [8.621, 6.509, 21.96], [3.368, 8.903, 23.976], [6.927, 0.086, 20.318], [3.32, 0.194, 20.047], [1.617, 3.035, 18.287], [6.683, 4.236, 18.522], [1.621, 2.508, 23.551], [8.683, 6.8, 19.822], [5.12, 7.756, 23.549], [10.355, 5.223, 16.642], [7.031, 2.634, 19.772], [10.373, 5.094, 22.443], [3.371, 6.46, 23.918], [1.625, 6.504, 21.96], [10.369, 8.904, 23.973], [3.371, 10.341, 22.448], [10.43, 9.522, 18.063], [6.87, 6.464, 23.917], [6.871, 8.905, 23.975], [8.622, 1.262, 21.965], [1.545, 1.566, 19.838], [1.623, 3.975, 22.156], [5.276, 8.249, 18.456], [3.372, 3.654, 23.973], [3.372, 5.093, 22.443], [8.62, 7.759, 23.545], [5.122, 2.51, 23.547], [3.373, 1.212, 23.918], [8.645, 1.379, 19.914], [1.617, 1.255, 21.968], [7.026, 5.067, 16.505], [8.6, 5.224, 18.516], [6.871, 10.347, 22.45], [0.064, 4.427, 18.478], [0.022, 5.312, 14.013], [5.049, 0.127, 14.75], [8.621, 2.509, 23.552], [4.5, 8.838, 16.301], [10.101, 2.72, 19.631], [6.875, 1.215, 23.925], [10.366, 0.156, 20.336], [5.049, 2.997, 18.278], [1.684, 6.833, 19.928], [10.039, 9.91, 16.21], [1.864, 8.605, 17.25], [2.797, 3.875, 16.237], [5.639, 9.336, 15.452], [9.804, 3.289, 14.005], [3.231, 0.56, 16.726], [7.018, 3.714, 15.676], [6.904, 9.647, 16.242], [5.461, 3.483, 12.669], [1.692, 5.319, 15.322], [7.604, 2.71, 16.729], [8.924, 0.908, 15.875], [8.702, 7.088, 14.713], [4.069, 3.338, 14.039], [5.571, 3.397, 15.381], [8.63, 0.22, 18.235], [8.672, 6.367, 16.514], [7.035, 7.924, 20.109], [3.239, 8.018, 19.73], [0.67, 7.582, 15.054], [7.919, 3.882, 14.474], [1.816, 2.078, 16.438]]}, "structure_after_r2SCAN": {"cell_angstrom": [10.5, 10.5, 29.0], "elements": "O O O O O O Si Si O Si Si O Si Si O O O Si O O O O O Si O Si O O O O O O Si O O Si Si Si O Si O O O O Si O O O Si O O Si Si Si O Si O O O Si O Si O O O Si O O O Si O O O Hf O Hf O O Hf O O O O O Hf Hf O O O O O O Hf O Hf O O O O Hf O O O O O O Hf Hf Hf Hf O O Hf O O O Hf Hf O O O Hf O O O Hf Hf Hf O Hf O O O Hf Hf O O Hf O O O O O Hf O O O P Sc O P O O Sc O Sc O Sc O O Sc O O O O Sc", "tags": "0100101101011100000011111000011001011101100101010000111000100011111111112112211222121222121121121111222111121211222221222121222221211211121121111111111111111111111111", "positions_angstrom": [[6.141, 8.973, 7.319], [0.246, 3.149, 12.234], [9.391, 1.949, 9.079], [10.166, 5.298, 6.273], [0.968, 7.754, 9.882], [6.963, 2.756, 8.431], [8.295, 3.199, 9.235], [10.136, 6.981, 13.802], [1.742, 6.793, 5.501], [5.216, 8.641, 10.08], [8.683, 5.002, 6.879], [8.966, 0.402, 11.166], [6.241, 2.757, 11.474], [2.156, 8.246, 15.412], [5.403, 3.307, 6.474], [3.148, 7.397, 7.678], [1.824, 9.548, 8.002], [3.17, 6.574, 6.273], [3.683, 3.306, 8.451], [4.172, 9.455, 9.068], [6.786, 8.176, 9.722], [6.728, 1.387, 12.163], [9.103, 6.724, 10.287], [3.773, 3.286, 10.07], [4.475, 7.214, 10.206], [0.199, 6.823, 6.023], [8.494, 9.266, 6.595], [4.538, 7.1, 5.544], [6.724, 8.22, 5.024], [2.554, 9.55, 14.487], [2.417, 4.456, 13.18], [7.877, 6.436, 6.658], [0.592, 8.653, 8.589], [2.383, 3.062, 10.853], [10.077, 9.801, 9.072], [9.048, 0.422, 9.553], [0.137, 6.801, 10.886], [6.554, 8.699, 12.694], [7.638, 0.006, 8.833], [7.551, 7.008, 10.599], [5.87, 8.327, 14.156], [3.407, 5.007, 6.524], [8.854, 4.558, 8.452], [0.942, 5.404, 11.045], [5.357, 8.448, 5.962], [4.119, 4.786, 10.575], [4.016, 9.436, 6.304], [2.982, 1.75, 14.232], [8.147, 7.855, 5.813], [7.968, 3.675, 6.193], [6.979, 1.038, 6.486], [7.304, 10.127, 7.306], [3.468, 0.347, 14.852], [5.14, 5.788, 9.894], [7.67, 9.762, 13.127], [4.506, 4.257, 7.44], [0.11, 7.644, 7.425], [5.345, 5.358, 8.354], [7.324, 7.41, 12.152], [3.329, 9.028, 7.752], [9.567, 7.525, 5.045], [6.842, 2.643, 6.821], [7.662, 3.285, 10.749], [8.875, 1.431, 13.73], [5.436, 9.233, 11.608], [8.119, 0.681, 12.512], [5.036, 2.335, 10.437], [3.012, 6.89, 15.313], [6.658, 5.684, 10.432], [1.499, 4.06, 11.833], [10.436, 7.545, 12.322], [1.859, 5.757, 18.108], [10.474, 3.918, 23.714], [3.711, 9.698, 17.99], [3.418, 2.931, 19.764], [10.472, 10.609, 22.188], [5.223, 9.49, 21.901], [6.868, 5.61, 20.028], [5.206, 7.033, 19.613], [5.222, 6.768, 21.702], [5.223, 4.239, 21.892], [6.971, 3.919, 23.711], [10.511, 2.446, 15.58], [8.722, 9.494, 21.896], [5.2, 1.786, 19.519], [6.973, 5.357, 22.182], [10.475, 6.725, 23.654], [10.47, 1.475, 23.665], [5.406, 0.428, 18.089], [1.722, 9.489, 21.897], [10.537, 5.644, 20.041], [3.495, 5.653, 20.071], [1.722, 8.016, 23.285], [5.136, 5.705, 18.112], [3.489, 4.366, 18.25], [8.724, 4.244, 21.899], [1.359, 0.654, 17.956], [0.102, 8.114, 19.295], [8.588, 8.097, 17.725], [7.03, 9.56, 18.334], [5.23, 1.518, 21.704], [8.723, 6.771, 21.699], [3.47, 9.165, 23.716], [7.02, 0.311, 20.054], [3.421, 0.41, 19.827], [1.708, 3.198, 18.023], [6.771, 4.442, 18.297], [1.723, 2.77, 23.29], [8.778, 7.008, 19.564], [5.222, 8.018, 23.288], [10.408, 5.362, 16.402], [7.133, 2.845, 19.524], [10.475, 5.355, 22.182], [3.473, 6.722, 23.657], [1.727, 6.766, 21.699], [10.471, 9.166, 23.712], [3.473, 10.603, 22.187], [10.54, 9.66, 17.802], [6.972, 6.725, 23.656], [6.973, 9.167, 23.714], [8.724, 1.523, 21.704], [1.641, 1.758, 19.576], [1.725, 4.237, 21.895], [5.357, 8.467, 18.246], [3.474, 3.916, 23.712], [3.474, 5.355, 22.182], [8.722, 8.021, 23.284], [5.224, 2.771, 23.286], [3.475, 1.474, 23.657], [8.739, 1.578, 19.649], [1.719, 1.516, 21.707], [7.068, 5.18, 16.278], [8.682, 5.414, 18.279], [6.973, 10.609, 22.189], [0.156, 4.597, 18.22], [0.007, 5.389, 13.818], [5.086, 0.151, 14.503], [8.723, 2.771, 23.291], [4.5, 8.926, 16.12], [10.188, 2.909, 19.361], [6.977, 1.476, 23.664], [10.46, 0.384, 20.092], [5.153, 3.198, 18.029], [1.782, 7.009, 19.649], [10.131, 10.03, 15.968], [1.918, 8.718, 17.01], [2.894, 3.995, 15.971], [5.652, 9.39, 15.269], [9.792, 3.379, 13.853], [3.293, 0.668, 16.444], [7.063, 3.813, 15.468], [6.903, 9.738, 16.067], [5.493, 3.636, 12.584], [1.732, 5.438, 15.049], [7.719, 2.845, 16.511], [8.985, 1.042, 15.747], [8.74, 7.226, 14.535], [4.093, 3.477, 13.929], [5.625, 3.429, 15.251], [8.734, 0.405, 17.968], [8.712, 6.498, 16.306], [7.137, 8.137, 19.859], [3.31, 8.226, 19.481], [0.74, 7.632, 14.839], [7.906, 4.021, 14.238], [1.883, 2.191, 16.2]]}, "run_times": ["melt and quench of 2 cells with the learned potential PET-MAD, 64 runs (166 atoms): 2,189 to 5,757 s each on 4 vCPUs (AMD EPYC, Intel Xeon).", "r²SCAN relaxation, 128 runs (166 atoms): 149 to 872 s each on 16 vCPUs (AMD EPYC, Intel Xeon).", "HSE06 single point, 4 runs (166 atoms): 520 to 951 s each on 16 vCPUs (AMD EPYC, Intel Xeon)."]}